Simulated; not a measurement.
{"formula": "ZrTe", "space_group": "P-6m2", "property": "shifts of the vibrations at Γ with pressure", "method": {"name": "harmonic modes at Γ, from force constants by perturbation theory in r²SCAN, in cells with 2% less and more volume, with the shape and atoms relaxed", "program": "The DFT code, with our own scripts for the modes and their slopes", "known_error": "In our only test on a metal, Sb, the slope was nearly twice the measured one, while in 14 insulators without moments, half of 62 measured slopes, all under 10 cm⁻¹ per GPa, were met within 0.4."}, "notes": ["A Grüneisen parameter is −d ln ν/d ln V, and a slope is that times the frequency over the bulk modulus, both at zero pressure and 0 K.", "In our tests, two codes' Grüneisen parameters differed by up to 0.15 for lines above 170 cm⁻¹, and mostly by up to 0.4 for those from 90 to 150, and none under 90 was compared.", "The k-points can move a metal's low modes far: in our tests a denser mesh raised one by half in one metal, and made a large imaginary one real in another.", "The values leave out spin–orbit coupling."], "caution": "Some of these results are doubtful; see the notes after them.", "structure": {"cell": {"a": 3.806, "c": 3.869}, "sites": [["Zr", "1a", 0, 0, 0], ["Te", "1d", "1/3", "2/3", 0.5]], "relaxed_in": "r²SCAN", "starting_structure": "a measured one from the Crystallography Open Database"}, "values": {"highest_mode_slope_cm-1_per_GPa": 2.8, "highest_mode_gruneisen_parameter": 1.34, "least_gruneisen_parameter_of_modes_from_50_cm-1": 1.34, "modes": [{"frequency_cm-1": 197, "symmetry": "A2″", "allowed_in": "infrared", "gruneisen_parameter": 2.13, "slope_cm-1_per_GPa": 4.3, "kinetic_energy_and_motion": "Zr 58%, Te 42%"}, {"frequency_cm-1": 203, "symmetry": "E′", "allowed_in": "Raman and infrared", "gruneisen_parameter": 1.34, "slope_cm-1_per_GPa": 2.8, "kinetic_energy_and_motion": "Zr 58%, Te 42%"}], "bulk_modulus_GPa": 97, "percent_change_of_axes_for_1_percent_of_volume": {"a": 0.43, "c": 0.15}}, "ground_state": {"method": "r²SCAN", "program": "dft", "energy_above_hull_meV_per_atom": 0, "magnetic_order": "none"}, "notes_on_the_results": {"notes": ["If it's really a metal, free electrons largely hide the infrared lines.", "A separate calculation of its harmonic spectrum, by frozen waves, found no imaginary mode at its own wavevectors.", "The remaining notes are on the crystal's structure and ground state.", "The ground state's bands, in r²SCAN, touch or overlap only slightly, and that functional can close a real gap."]}, "run_times": {"this_property": ["r²SCAN relaxation in a fixed cell, 5 runs (2 atoms, 5,100 k-points, 1 step): 10 to 12 s each on 4 vCPUs (AMD EPYC), summing to 57 s.", "r²SCAN DFPT Γ-point phonons with their ground state, 3 runs (2 atoms, 17×17×17 k-mesh): 54 to 65 s each on 16 vCPUs (AMD EPYC), summing to 3.1 min.", "Together these used 53 vCPU-minutes."]}}